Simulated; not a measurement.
{"film": "amorphous In–Zn oxide (In:Zn = 1:1)", "defect": "one Cl in place of an O", "series": "Cl atoms in place of O in amorphous In–Zn oxide (In:Zn = 1:1), from site to site", "method": "Plane-wave PAW DFT in our DFT code, at the one k-point (¼, ¼, ¼) and at the film's own fixed lattice. r²SCAN found the structures, with the middle of a smooth cutoff at 330 eV in the searches and then at 540 eV. HSE06, DD-PBE0 and HISS are single points at those structures, at 510 eV. DD-PBE0 has 1/ε∞ = 0.248 of exact exchange, by the film's calculated ε∞, and HISS is a double range-separated hybrid. An even number of electrons was relaxed without spin, and then tested for a lower magnetic state in r²SCAN, but not in the hybrids. \"HSE06, relaxed\" is no single point, but has each structure converged again in HSE06. At each charge DFT relaxed starting structures about the site. Where a first round of those gave a form of the wanted sort, with an even number of electrons, a learned potential proposed more. The lowest form of that sort was taken, which needn't be the lowest in the cell. Where hops were searched, it then settled, step by step, into any lower minimum that it reaches with its charge kept, either over less than 0.2 eV or, if that minimum is no hop away, by a way no higher than its lowest hop. The film wasn't annealed about it. At +1 it's the ion Cl⁻ at the chosen O's site, or within 2.5 Å of it. At −1, r²SCAN searched for a form that traps two further electrons on metals, of which one lies within 4.2 Å of that site or of the ion. Where there is none, or the level (+1/−1) lies over the conduction edge, it's a shallow donor as far as this search shows, and any such trap is at most metastable. Its starts had the ion at or beside its site, so that form and level are for an ion that has had no time to diffuse away. Parting into a neutral vacancy and a distant ion is often lower, and is estimated apart, where both were calculated. That adds the vacancy's formation energy to that of the added ion that is its cell's lowest in r²SCAN, with no interaction or barrier. Charge 0 wasn't searched, since all three traps of one electron that we tested gave it to the band in a larger cell. A formation energy has the Fermi level at the same method's conduction edge, counts Cl from ½Cl₂ and O from ½O₂ at rest, and has Kumagai and Oba's correction for a charge's images. A level (q/q′) is the Fermi level at which those charges' lowest forms tie. Unless they say otherwise, levels are counted from the same method's conduction edge in the perfect cell, with its atoms at rest, so a positive one is in the band. The valence edge is that cell's highest filled level, and a level under it means that the holes would rather be in the band. Two charges' forms may lie at different places, and what is calculated from both then includes the energy of that move. The edges are from a 2×2×2 mesh through Γ. Electrons that spread over more than a quarter of the atoms are the band's, and give no value. Atoms' charges and spins, lengths and harmonic wavenumbers are r²SCAN's, the last with all but the defect's own atoms held. A free energy adds the ideal gases, those atoms' modes and an O₂'s spin states, less the chosen O's three modes for each O of the film that those atoms include or replace, and no other change in the film's vibrations or edges. To see whether the glass itself had relaxed, each of r²SCAN's forms was undone and relaxed, which can miss a gain. A form one hop away wasn't, and may include one. It's the end of a hop that was recorded, and others may end lower. In, Ga and Zn count as bonded to O, F or N within 2.65, 2.35 and 2.5 Å, and to Cl within 0.35 more. Two anions are bonded within 2.1 Å, or 2.3 with Cl. A metal's count of O leaves out an added O₂. Its bond to O is broken or made if it passes that length by 0.15 Å on both sides. Coordinates are in Å from the middle of the defect's anions, or from the O that has most of a lone hole, as are a form's distances to the chosen site and to other forms. The film's change leaves out any atom that is added or taken out, with its bonds.", "film's_making": "The film is modelled by 7 cubic, periodic and stoichiometric cells of 162 atoms, with no surface and no hydrogen of their own. A learned potential cooled each from a melt, at 10 K/ps from 1,900 to 700 K, at no pressure. 5 more of this film's cells were dropped for beginning to crystallise. r²SCAN relaxed the cells to zero pressure, though a cube keeps a shear stress of about 1 GPa, and aged them: it put a vacancy (neutral, and +2) or a proton at each O, or a hydride beside each metal atom, relaxed, undid that and relaxed again, and kept any form that was over 0.04 eV lower with no O–O or metal–metal bond. A wider search can still find lower ones. A sputtered or ALD film isn't made so, and its structure may differ.", "known_errors": "At 30 sites of ten such defects in three compositions, r²SCAN's search was repeated with up to twice the starts and other random shakes. Of their 55 forms, 51 kept their energy within 0.05 eV. The other four differed by 0.3 to 0.5 eV (20 to 35% of r²SCAN's mean gap), two each way, so a search can miss a lower form. The two that fell were among the five traps beside F or Cl, so the level (+1/−1) may well be too high, there by 0.15 eV. In cells four times as large, relaxed again in r²SCAN at the lower cutoff and with no new search, 55 formation energies moved by 0.13 eV, and 39 levels by 0.12 (root mean squares; both about 9% of that gap). Those of charged added O, of two holes and of two trapped electrons moved by up to 0.5. At the same structures, 16 r²SCAN levels differed in VASP by 0.04 eV, and 47 formation energies by 0.08 (root mean squares; 3 and 6% of that gap). At 15 sites this defect's formation energy at +1 was higher there, by 0.13 eV (9%) on average, for a reason that we haven't traced. From each method's conduction edge, 27 two-electron levels of added O, and of N, F or Cl in an O's place, lay on average 0.60 eV higher in r²SCAN than in the RPA with G₀W₀'s edge, and 0.42 higher in HSE06 (20 and 14% of G₀W₀'s gap). DD-PBE0's and HISS's differed from the RPA's by 2 and 4% of it (root mean squares).", "lab_check": "No energy or level of this defect in an amorphous film was compared with a measurement, so those and their trends with composition are unchecked. In crystals, the enthalpies of making ZnCl₂, GaCl₃ and InCl₃ from their metals' oxides and Cl₂, with O₂ given off, were compared with measured ones, at 298 K and with r²SCAN's harmonic modes. HSE06's were 0.06 eV off for each Cl (a root mean square; 25% of these small enthalpies), within our bar of 0.2 eV, r²SCAN's 28%, DD-PBE0's 24% and HISS's 9%. HSE06's changes between metals were off by 12% of the measured changes, within our bar of 50%. None has dispersion, which would lower these open crystals, so errors may cancel there. HSE06's gap of amorphous InGaZnO₄ is 21% under measured ones, and DD-PBE0's and HISS's are 8 to 9% over.", "cell": {"atoms": "In36 Zn36 O90", "side_Å": 12.77, "film's_density_g/cm³": 6.32}, "site": "cell 2, site 135 (In4), an O that was chosen at random, apart from its cell's others", "that_O_in_the_perfect_film": {"its_metals_(and_how_many_O_each_has)": "In at 2.10 Å (5 O), In at 2.14 Å (6 O), In at 2.17 Å (5 O), In at 2.18 Å (5 O)", "Bader_charge_e": -1.28, "electron's_potential_energy_over_the_mean_at_O_eV": -0.31, "atoms_within_3.5_Å_of_it_xyz": "O 0.00 0.00 0.00; In 2.00 0.57 0.30; In -0.36 -1.50 1.48; In -1.03 1.89 -0.26; In -0.40 -0.93 -1.93; O 1.98 -1.62 0.81; O -1.27 -2.31 -0.50; O -1.35 0.94 -2.19; O 0.97 2.60 -0.26; O -1.79 1.53 1.61; O 1.40 -1.90 -2.31; O 2.48 0.91 2.22; O 0.34 -0.78 3.37; O 3.06 0.86 -1.45"}, "cell's_gap_eV": {"r²SCAN": 0.89, "HSE06": 2.0, "DD-PBE0": 2.66, "HISS": 2.88, "HSE06, relaxed": 2.04}, "calculated_static_permittivity_in_the_correction": 14.6, "charges": [{"charge": "+1", "starting_structures": "35", "it_is": "a chloride ion", "its_anions": [{"atom": "Cl", "its_metals_(and_how_many_O_each_has)": "In at 2.50 Å (4 O), In at 2.58 Å (5 O), In at 2.86 Å (4 O), In at 2.92 Å (4 O)", "Bader_charge_e": -0.63}], "from_the_chosen_site_Å": 0.85, "film's_change": {"furthest_move": "O by 1.72 Å", "move_over_0.5_Å": "3 O, 1 In and 3 Zn", "bonds_broken": "3 In–O and 4 Zn–O", "bonds_made": "4 In–O and 2 Zn–O"}, "atoms_within_3.5_Å_xyz": "Cl 0.00 0.00 0.00; In -1.47 -1.38 1.48; In -1.06 -0.69 -2.25; O 1.72 0.92 1.92; In 2.84 0.22 0.33; In -1.89 2.18 -0.41; O -2.09 -1.97 -0.60; O -0.05 3.05 -0.60; Zn 1.28 -2.63 -1.05; O 2.48 1.07 -1.55; O -2.24 1.02 -2.11; O 0.68 -1.77 -2.64; O -2.51 1.52 1.42; O 2.72 -1.84 -0.07; Zn 0.89 2.37 -2.12; O -0.51 -0.69 3.25", "its_own_atoms'_wavenumbers_cm⁻¹": [282, 236, 144], "formation_energy_eV": {"r²SCAN": 1.43, "HSE06": 1.72, "DD-PBE0": 2.01, "HISS": 2.14, "HSE06, relaxed": 1.75}, "of_which_the_images'_correction_in_r²SCAN_eV": 0.07, "to_add_for_a_free_energy_eV": {"against": "1 bar of Cl₂ and 0.2 bar of O₂"}}, {"charge": "−1", "starting_structures": "41, of which 30 shared their charge with a band, or had no bond to hold it", "it_is": "a chloride ion, with two electrons trapped near it", "its_anions": [{"atom": "Cl", "its_metals_(and_how_many_O_each_has)": "In at 2.49 Å (4 O), In at 2.72 Å (3 O), In at 2.74 Å (4 O), In at 2.95 Å (4 O)", "Bader_charge_e": -0.65}], "trapped_electrons": {"of_the_highest_filled_level": "Zn with 3 O has 19% (and gains 0.42 e), In with 3 O has 17% (and gains 0.61 e)", "closest_of_those_metals": "Zn–In at 2.64 Å, against 3.29 in the perfect film"}, "from_the_chosen_site_Å": 0.77, "film's_change": {"furthest_move": "O by 3.02 Å", "move_over_0.5_Å": "5 O, 2 In and 3 Zn", "bonds_broken": "4 In–O and 6 Zn–O", "bonds_made": "7 In–O and 5 Zn–O"}, "atoms_within_3.5_Å_xyz": "Cl 0.00 0.00 0.00; In -1.36 -1.65 1.29; In -0.54 -0.92 -2.50; O 1.91 0.77 1.80; In -1.76 1.99 -0.64; In 2.95 0.04 0.17; O -2.02 -2.19 -0.69; O 0.04 2.98 -0.71; O -1.95 0.76 -2.30; O -2.49 1.51 1.20; O -0.37 -0.90 3.00; Zn 1.22 -2.60 -1.45; Zn 1.10 2.26 -2.11; O 2.69 1.00 -1.66; O 2.70 -2.00 -0.28", "its_own_atoms'_wavenumbers_cm⁻¹": [250, 226, 162], "trapped_electrons'_Kohn–Sham_level_from_the_conduction_edge_eV": {"r²SCAN": -0.06, "HSE06": -0.6, "DD-PBE0": -1.23, "HISS": -1.07, "HSE06, relaxed": -0.73}, "formation_energy_eV": {"r²SCAN": 4.35, "HSE06": 4.32, "DD-PBE0": 4.02, "HISS": 4.24, "HSE06, relaxed": 4.26}, "of_which_the_images'_correction_in_r²SCAN_eV": 0.06, "to_add_for_a_free_energy_eV": {"against": "1 bar of Cl₂ and 0.2 bar of O₂"}}], "between_the_charges'_forms_in_r²SCAN_Å": {"+1 and −1": 0.3}, "levels_from_the_conduction_edge_eV": {"(+1/−1)": {"r²SCAN": 1.46, "HSE06": 1.3, "DD-PBE0": 1.0, "HISS": 1.05, "HSE06, relaxed": 1.26}}, "stablest_of_these_charges_at_the_conduction_edge,_before_any_hop": {"r²SCAN": "+1", "HSE06": "+1", "DD-PBE0": "+1", "HISS": "+1", "HSE06, relaxed": "+1"}, "those_methods_agree_on_it": true, "formation_energy_of_this_site's_bare_vacancy,_before_any_settling_elsewhere,_by_charge_eV": {"+2": {"r²SCAN": 2.48, "HSE06": 2.63, "DD-PBE0": 3.24, "HISS": 3.68, "HSE06, relaxed": 2.72}, "0": {"r²SCAN": 3.44, "HSE06": 3.28, "DD-PBE0": 3.33, "HISS": 3.95, "HSE06, relaxed": 3.25}}, "energy_of_filling_it_from_½Cl₂,_with_electrons_at_the_conduction_edge_eV": {"from charge 0 to +1": {"r²SCAN": -2.02, "HSE06": -1.55, "DD-PBE0": -1.31, "HISS": -1.81, "HSE06, relaxed": -1.5}, "from charge +2 to +1": {"r²SCAN": -1.05, "HSE06": -0.91, "DD-PBE0": -1.23, "HISS": -1.54, "HSE06, relaxed": -0.98}}, "if_it_parts_into_that_vacancy_and_a_distant_ion": {"added_ions_compared_in_this_cell": 1, "formation_energy_of_the_lowest_at_−1_eV": {"r²SCAN": -0.66, "HSE06": -0.53, "DD-PBE0": -0.85, "HISS": -1.16, "HSE06, relaxed": -0.56}, "its_sum_with_the_neutral_vacancy's_eV": {"r²SCAN": 2.79, "HSE06": 2.75, "DD-PBE0": 2.48, "HISS": 2.79, "HSE06, relaxed": 2.69}, "that_sum_over_the_searched_form_at_−1_eV": {"r²SCAN": -1.56, "HSE06": -1.57, "DD-PBE0": -1.54, "HISS": -1.45, "HSE06, relaxed": -1.56}, "level_(+1/−1)_with_that_sum,_from_the_conduction_edge_eV": {"r²SCAN": 0.68, "HSE06": 0.51, "DD-PBE0": 0.23, "HISS": 0.33, "HSE06, relaxed": 0.47}, "note": "The bare vacancy is shallow in r²SCAN, so the band may take its electrons."}, "repeats": [{"method": "r²SCAN in VASP 6.6.1, with its usual PAW potentials (In_d, Ga_d, Zn, O and Cl), at 600 eV and at the same k-point and structures. Where a filled level lies within 0.5 eV of the conduction edge, the lower of a singlet and a triplet is taken. A charged cell's PBEsol start warns of BRMIX, as it begins from neutral atoms. The gases, the alignment, the gap and the edge are VASP's own, the last two from a run at Γ alone.", "cell's_gap_eV": 0.86, "formation_energy_by_charge_eV": {"+1": 1.56, "−1": 4.42}, "level_(+1/−1)_from_the_conduction_edge_eV": 1.43}], "notes": ["At charge −1, in r²SCAN, the highest filled level lies over the conduction edge or within 0.3 eV of it, so in a larger cell the band may take its electrons.", "At charge −1, the film doesn't go back once the defect is undone, but in r²SCAN stays 2.20 eV over where it began.", "In r²SCAN, HSE06, DD-PBE0, HISS and relaxed HSE06 it's a shallow donor here, unless the ion can leave its site behind, and this form at −1 is at most metastable."], "note_on_the_runs": "A run of rough relaxations has up to four, with the time of all and the steps of the longest.", "run_times": ["rough r²SCAN relaxations of a search, in our DFT code, 37 runs (162 atoms): 100 to 1,754 s each on 4 vCPUs (AMD EPYC, Intel Xeon).", "relaxations with a learned potential, and not DFT (162 atoms): 5 s on one shared H100.", "r²SCAN relaxation and single point, in our DFT code, 5 runs (162 atoms): 219 to 319 s each on 8 vCPUs (AMD EPYC, AMD EPYC 9755).", "single points in HSE06, DD-PBE0, HISS, with the search for lower states, in our DFT code, 2 runs (162 atoms): 48 s each on one H100.", "HSE06 relaxation and single point, in our DFT code, 2 runs (162 atoms): 21 to 29 s each on one H100.", "r²SCAN force constants by finite differences, in our DFT code, 3 runs (162 atoms): 191 to 364 s each on 8 vCPUs (AMD EPYC, AMD EPYC 9755).", "the molecule Cl₂ in each method, with its modes, in our DFT code (2 atoms): 231 s on 8 vCPUs (Intel Xeon).", "the molecule O₂ in each method, in our DFT code (2 atoms): 44 s on one H200.", "rough r²SCAN relaxations of a search, in our DFT code (162 atoms): 50 s on 8 vCPUs (AMD EPYC).", "single points in HSE06, DD-PBE0, HISS, with the search for lower states, in our DFT code (162 atoms): 70 s on one H200.", "HSE06 relaxation and single point, in our DFT code (162 atoms): 29 s on one H200.", "single points in r²SCAN, HSE06, DD-PBE0, HISS, with the search for lower states, in our DFT code (162 atoms): 122 s on one H200.", "single points in HSE06, with the search for lower states, in our DFT code (162 atoms): 38 s on one H200."]}